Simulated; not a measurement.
{"formula": "C2H12Cl6N6Sn", "space_group": "C2/c", "property": "effective masses", "method": {"name": "r²SCAN+rVV10 without spin–orbit coupling or phonons, as the bare bands' conductivity masses, averaged over each edge's carriers at 300 K", "program": "The DFT code and BoltzTraP2 26.3.1"}, "notes": ["A carrier's mass is the harmonic mean over directions.", "The distance to the next band is the least at one k-point, among the states within 0.1 eV of the edge.", "Coordinates of k are in the reciprocal axes of the conventional cell.", "The remaining notes are on the crystal's structure and ground state.", "In a crystal of molecules, the gap in r²SCAN+rVV10 was typically 35 to 45% narrower than by G₀W₀ in our tests."], "caution": "Some of these results are doubtful; see the notes after them.", "values": {"electron_mass_mₑ": 1.4, "electron_masses_by_direction_mₑ": {"at 17° from the normal to the bc plane": 1.1, "along b": 1.4, "at 17° from c": 1.6}, "electron_density_of_states_mass_mₑ": 1.3, "effective_density_of_conduction_states_at_300_K_per_cm3": 3.6e+19, "conduction_bottom_at": "Γ", "distance_to_the_next_conduction_band_eV": 0.22, "hole_mass_mₑ": 8.3, "hole_masses_by_direction_mₑ": {"at 3° from a": 4.5, "along b": 9.3, "at 3° from the normal to the ab plane": 37}, "hole_density_of_states_mass_mₑ": 10, "effective_density_of_valence_states_at_300_K_per_cm3": 8e+20, "valence_top_at": "zone-boundary point k = (0.5, 0.5, −0.5)", "distance_to_the_next_valence_band_eV": 0.0}, "structure": {"cell": {"a": 15.005, "b": 8.653, "c": 13.167, "beta": 122.63}, "sites": [["Sn", "4e", 0, 0.1494, 0.25], ["C", "8f", 0.1168, 0.3505, 0.6435], ["N", "8f", 0.0291, 0.3499, 0.6454], ["N", "8f", 0.1613, 0.2175, 0.6434], ["N", "8f", 0.1613, 0.4837, 0.6446], ["H", "8f", 0.0088, 0.2499, 0.862], ["H", "8f", -0.0071, 0.4497, 0.643], ["H", "8f", 0.1208, 0.1174, 0.6267], ["H", "8f", 0.1314, 0.4141, 0.15], ["H", "8f", 0.2202, 0.2172, 0.6275], ["H", "8f", 0.2283, 0.4861, 0.6439], ["Cl", "8f", 0.0778, 0.1496, 0.1275], ["Cl", "8f", 0.1267, 0.0488, 0.8811], ["Cl", "8f", 0.1255, 0.3528, 0.3755]], "relaxed_in": "r²SCAN+rVV10", "starting_structure": "a measured one from the Crystallography Open Database"}, "ground_state": {"method": "r²SCAN+rVV10", "program": "dft", "energy_above_hull_meV_per_atom": 23, "magnetic_order": "none"}, "notes_on_the_results": {"notes": ["The remaining notes are on the crystal's structure and ground state.", "Its volume ends 6% smaller than in the measured structure from which it began. The calculation leaves out thermal and zero-point expansion."], "on_the_method": {"known_error": "We have no test on crystals of molecules or on bands as narrow as its holes', whose masses depend strongly on the functional, and whose real carriers often hop as small polarons."}}, "run_times": {"this_property": ["r²SCAN+rVV10 single point with band energies, 6 runs (54 atoms, 12 k-points): from 9 s (bands at 24 k-points) to 2.1 min (bands at 320 k-points) on 16 vCPUs, summing to 5.7 min.", "BoltzTraP2, band interpolation and Boltzmann transport (54 atoms, 10 bands, 462 irreducible k-points): 11 s on 4 vCPUs (AMD EPYC).", "Together these used 92 vCPU-minutes."]}}